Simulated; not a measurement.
{"formula": "Yb3AuIn3Ge2", "space_group": "P-62m", "property": "surface energy and work function", "of": {"face": "(1 0 -1 0)", "termination": "Yb, with Ge at 0.54 Å beneath it as cut"}, "method": {"name": "r²SCAN on a slab", "program": "dft", "known_error": "In our r²SCAN tests, work functions were 0.2 eV too low on average and up to 0.7 (37 faces of 16 crystals), and five elements' mean surface energies within 21% of measurement; compounds' are untested."}, "notes": ["The surface stress is rough: in our test on one face of a metal, it went from 0.8 to 1.9 N/m with the mesh and the thickness.", "The cut breaks 12.4 Yb–Ge (3.11 Å), 12.4 Yb–In (3.29 Å), 12.4 Yb–Yb (3.82 Å) and 6.2 In–Ge (2.81 Å) bonds per nm², for the two new faces together.", "The slab is bare and stoichiometric. A learned potential (PET-OMat) chose its cut and starting positions, from which r²SCAN relaxed it. A reconstruction may have been missed, and no other thickness was tried.", "The values leave out spin–orbit coupling.", "The remaining notes are on the crystal's structure and ground state.", "r²SCAN binds trivalent Yb too weakly, by about 0.6 eV for each Yb atom beyond its usual error, and divalent YbCl₂ by 0.4, in our tests against measurement. It also puts Yb's filled 4f levels too high, which narrows the gap of a compound of divalent Yb or closes it."], "caution": "The crystal's structure or ground state is in some doubt; see the notes after the results.", "structure": {"cell": {"a": 7.343, "c": 4.396}, "sites": [["Yb", "3f", 0.4174, 0, 0], ["Au", "1a", 0, 0, 0], ["In", "3g", 0.7503, 0, 0.5], ["Ge", "2d", "1/3", "2/3", 0.5]], "relaxed_in": "r²SCAN", "starting_structure": "a measured one from the Crystallography Open Database", "slab": {"atoms": 18, "thickness_A": 12.7, "surface_cell": {"a": 4.4, "b": 7.34, "gamma": 90.0}}}, "values": {"surface_energy_J_per_m2": 0.88, "work_function_eV": 3.24, "tensile_surface_stress_averaged_over_directions_N_per_m": 1.1, "outer_atoms_move_out_from_slab_middle_A": {"Yb": -0.16}}, "ground_state": {"method": "r²SCAN", "program": "dft", "energy_above_hull_meV_per_atom": 0, "magnetic_order": "none"}, "notes_on_the_results": {"notes": ["The remaining notes are on the crystal's structure and ground state.", "Spin–orbit coupling takes the ground state's density of states at the Fermi level from 0.39 to 0.94 per eV per atom. So large a change may come from a sharp peak, and is then unreliable."]}, "run_times": {"this_property": ["The learned potential PET-OMat, first guess at the structure, which DFT may not use (9 atoms): 8 s on 4 vCPUs (AMD EPYC).", "The learned potential PET-OMat, screening and relaxations of candidate slabs, 3 runs (at most 112 atoms): from 24 s (1 face) to 3.1 min (11 faces) on 16 vCPUs (AMD EPYC), summing to 4.1 min.", "r²SCAN relaxation in a fixed cell, 4 runs (cell with vacuum, 5 steps): from 45 s (18 atoms, 45 k-points) to 1.9 min (54 atoms, 15 k-points) on 16 vCPUs (Intel Xeon), summing to 4.5 min.", "r²SCAN single point, 5 runs: from 37 s (27 atoms, 65 k-points, cell with vacuum) to 1.8 min (18 atoms, 630 k-points) on 16 vCPUs, summing to 5.5 min.", "r²SCAN single point, 3 runs (9 atoms): from 75 s (960 k-points) to 3.9 min (1,170 k-points) on 4 vCPUs (Intel Xeon), summing to 8.9 min.", "Together these used 4.4 vCPU-hours.", "These runs were for 4 cuts of its faces together."]}}